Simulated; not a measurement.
{"film": "amorphous HfAl₂O₅", "guest": "Tl", "method": "Plane-wave PAW DFT in our DFT code, at Γ, in fixed periodic cells with one added atom of the guest. Many starts were proposed by a learned potential, and r²SCAN found every structure here, with a cutoff of 330 eV, coarse grids and a held total spin. Energies are single points at those structures, with a free spin and the program's search for lower electronic states, in r²SCAN, r²SCAN+rVV10 and PBEsol at 570 eV, and in HSE06 and DD-PBE0 at 510 eV. (The cutoffs are smooth, and the program's warnings quote their upper ends, 10% higher.) Another method may prefer another site, spin or path than r²SCAN's. DD-PBE0 is PBE0 with 1/ε∞ of exact exchange, here 0.3. A full shell with a wide gap was tested for a magnetic state only in r²SCAN. There is no spin–orbit coupling, and no thermal or zero-point term. A cell's highest filled and lowest empty Kohn–Sham levels are given where they lie at the guest, shifted for its images, which can put them outside the gap.", "cells": "The film is modelled by 6 periodic cells, with no surface, which were chosen from 8 for a low energy and a wide gap. First the learned potential PET-MAD-S 1.6 quenched them from the melt at a median rate of about 70 K/ps, with springs to keep hot anions from pairing. r²SCAN, in an earlier build of our DFT code, then aged each by keeping whichever of over 100 local disturbances lowered it, and r²SCAN+rVV10 relaxed it to zero stress. This record uses 2 of them.", "check_against_measurements": "We found no measured energy of solution or charge level to check these against. Ten ions' bonds in silica, two silicate glasses and As₂Se₃ were a mean of 3.7% from those in X-ray absorption, and mostly too long, which missed our mark of 3%. The measured ions have compensating charges nearby, which these lack, and six are in a glass of another composition.", "known_errors": "Cells scatter by a median 0.14 eV, and in 10 trials another seed's first search moved the stablest energy by a mean of 0.15 eV (each about 6% of a typical one), and at worst by 0.65 eV. In cells four times as large, 9 energies at charge +1 moved by a mean of 0.02 eV (about 1%), 16 at +2 by 0.10 eV (2%), and 10 at higher charges by 0.25 eV (5%), and at worst by 0.53 eV. About a tenth of charged sites have a potential that is centred away from the guest, and can be further off. VASP's r²SCAN, at the same structures, differed from 21 energies of solution by a mean of 0.04 eV (1.5%). A search twice as hard found a site over 0.1 eV lower for 16 of 81 charges, and ended that much higher for 3. Real films have rarer and deeper sites, and other defects, than a few small cells do, and their density may differ.", "film_alone": {"atoms_in_a_cell": {"Al": 28, "Hf": 14, "O": 70}, "density_g_per_cm3": 5.83, "r²SCAN_permittivity_at_Γ_as_a_median_of_three_cells": {"static": 13.56, "optical": 3.38}, "gap_at_Γ_eV": {"r²SCAN": 4.77, "r²SCAN+rVV10": 4.72, "PBEsol": 4.12, "HSE06": 5.89, "DD-PBE0": 7.15}}, "definitions": "An energy of solution is that of moving one atom from its own crystal (hcp Tl, relaxed in each semilocal method on a dense mesh), or from the vacuum, to the lowest site found in a cell. Any electrons go to or from the middle of that method's gap. A real contact sets another Fermi level, and each eV higher adds the charge × 1 eV, so a negative energy needn't mean that the metal dissolves. A charge is the whole cell's, and needn't be the guest's oxidation state. Its images are corrected by Kumagai and Oba's scheme. Charges from 0 to +3 were tried. A learned potential relaxed over 100 starts in a cell, in its voids and its bonds, and at each charge r²SCAN relaxed the lowest few and some others. In cell 2 r²SCAN also started from low sites found there for Ni and Sn. The guest replaces no atom, so a slow reaction with the film could end lower. A charge has values only if r²SCAN leaves no loose electron, hole or spin in the film in at least half of the cells, though the film's own bonds may take up or give a pair of electrons. A level under 0 or over the gap lies in a band. Two of the film's atoms count as bonded up to 0.33 Å over their covalent radii's sum, unless both are Si, Ge, B or P and they share two or more N, O or C neighbours. A bond is listed as broken or made only if their distance also changes by over 0.5 Å, and a metal's contacts with metals, Si or Ge aren't listed.", "stablest_charge_at_mid-gap": {"r²SCAN": "+1", "r²SCAN+rVV10": "+1", "PBEsol": "+1", "HSE06": "+1", "DD-PBE0": "+1"}, "its_mean_energy_of_solution_eV": {"from_its_crystal": {"r²SCAN+rVV10": 0.25, "PBEsol": 0.4}, "from_the_free_atom": {"r²SCAN+rVV10": -2.1, "PBEsol": -1.98, "HSE06": -1.42, "DD-PBE0": -1.54}}, "references'_moments_μB": {"the_free_atom": 1.0}, "mean_charge_levels_over_the_valence_edge_eV": {"r²SCAN": {"+3/+1": 0.87}, "r²SCAN+rVV10": {"+3/+1": 0.88, "+1/0": 4.63}, "PBEsol": {"+3/+1": 0.61, "+1/0": 4.28}, "HSE06": {"+3/+1": 1.64, "+1/0": 5.63}, "DD-PBE0": {"+3/+1": 2.35, "+1/0": 6.37}}, "methods_agree_on": {"the_stablest_charge": true, "the_sign_from_its_crystal": true, "the_sign_from_the_free_atom": true}, "by_charge": {"0": {"mean_from_its_crystal_eV": {"r²SCAN": 2.82, "r²SCAN+rVV10": 2.51, "PBEsol": 2.62}, "mean_from_the_free_atom_eV": {"r²SCAN": 0.74, "r²SCAN+rVV10": 0.16, "PBEsol": 0.24, "HSE06": 1.27, "DD-PBE0": 1.26}, "r²SCAN_lowest_sites": {"cell 1": {"from_its_crystal_eV": 3.23, "film's_bonds_changed": {"broken": {"Al–O": 11, "Hf–O": 5}, "made": {"Al–O": 6, "Hf–O": 6}}, "neighbours_Å": "O 2.48, O 2.48, O 2.55, Hf 3.05", "guest's_Bader_charge_e": 0.19, "cell's_moment_μB": 1.0, "guest's_Hirshfeld_moment_μB": 0.31, "highest_filled_level": {"over_the_film's_valence_edge_eV": 2.83, "share_on_the_guest": 0.31}, "lowest_empty_level": {"over_the_film's_valence_edge_eV": 4.04, "share_on_the_guest": 0.3}, "atoms_within_3.6_Å_of_the_guest_xyz": "O -0.59 1.34 2.00; O -0.74 -1.75 -1.59; O -0.77 0.82 -2.29; Al -0.34 -0.32 2.79; O 1.68 1.71 -1.53; Al 0.87 -2.51 -1.27; O 1.51 -0.56 2.52; O -0.38 3.01 -0.10; O -0.28 -2.06 2.22; Hf 2.92 0.28 -0.84; Al 0.04 2.48 -1.80; O 2.46 -1.58 -1.16; Hf -2.60 1.17 1.38; Al -2.47 -1.90 -1.25; O 1.37 -3.05 0.47; Al -0.31 -0.86 -3.26; Al 0.36 3.01 1.53; O -2.28 -0.60 2.46; Al 1.45 -2.31 2.06; Al -2.48 1.25 -2.09; O -2.93 1.93 -0.54"}, "cell 2": {"from_its_crystal_eV": 2.41, "film's_bonds_changed": {"broken": {"Al–O": 9, "Hf–O": 8}, "made": {"Al–O": 13, "Hf–O": 6}}, "neighbours_Å": "O 2.36, O 2.56, O 2.56, O 2.63, Hf 3.18", "cell's_moment_μB": 1.0, "guest's_Hirshfeld_moment_μB": 0.27, "highest_filled_level": {"over_the_film's_valence_edge_eV": 2.74, "share_on_the_guest": 0.28}, "lowest_empty_level": {"over_the_film's_valence_edge_eV": 3.84, "share_on_the_guest": 0.26}}}}, "+1": {"mean_from_its_crystal_eV": {"r²SCAN+rVV10": 0.25, "PBEsol": 0.4}, "mean_from_the_free_atom_eV": {"r²SCAN+rVV10": -2.1, "PBEsol": -1.98, "HSE06": -1.42, "DD-PBE0": -1.54}, "r²SCAN_lowest_sites": {"cell 1": {"charge_correction_in_that_eV": 0.09, "film's_bonds_changed": {"broken": {"Al–O": 15, "Hf–O": 8}, "made": {"Al–O": 11, "Hf–O": 7}}, "neighbours_Å": "O 2.61, O 2.65", "guest's_Bader_charge_e": 0.77, "cell's_moment_μB": 0, "highest_filled_level": {"over_the_film's_valence_edge_eV": 0.2, "share_on_the_guest": 0.29}}, "cell 2": {"charge_correction_in_that_eV": -0.06, "film's_bonds_changed": {"broken": {"Al–O": 11, "Hf–O": 13}, "made": {"Al–O": 15, "Hf–O": 11}}, "neighbours_Å": "O 2.35, Hf 3.15", "guest's_Bader_charge_e": 0.76, "cell's_moment_μB": 0, "atoms_within_3.6_Å_of_the_guest_xyz": "O -2.22 -0.52 0.56; O 1.56 -2.29 -0.43; O -1.58 0.27 -2.31; O 2.40 0.10 -1.53; O 0.21 0.90 2.71; O -0.66 -2.49 1.64; Hf 0.97 2.42 1.77; O -0.93 -2.88 -0.86; O 2.40 2.06 0.40; Al -1.42 2.03 -2.14; O -0.58 3.19 0.76; Al 3.03 -1.27 -0.59; O 0.05 2.88 -1.72; O 0.60 -1.11 -3.22; Al 0.42 -3.40 0.51; Hf -2.54 -2.49 0.45"}}}, "+2": {"mean_from_its_crystal_eV": {"r²SCAN+rVV10": 1.88, "PBEsol": 2.03}, "mean_from_the_free_atom_eV": {"r²SCAN+rVV10": -0.47, "PBEsol": -0.35, "HSE06": 0.13, "DD-PBE0": -0.04}, "r²SCAN_lowest_sites": {"cell 1": {"charge_correction_in_that_eV": 0.41, "film's_bonds_changed": {"broken": {"Al–O": 16, "Hf–O": 8}, "made": {"Al–O": 12, "Hf–O": 7}}, "neighbours_Å": "O 2.30, O 2.45, O 2.45, O 2.47", "guest's_Bader_charge_e": 1.18, "cell's_moment_μB": 1.0, "guest's_Hirshfeld_moment_μB": 0.4, "highest_filled_level": {"over_the_film's_valence_edge_eV": 0.47}, "lowest_empty_level": {"over_the_film's_valence_edge_eV": 1.18, "share_on_the_guest": 0.4}, "atoms_within_3.6_Å_of_the_guest_xyz": "O -0.23 -0.73 2.17; O -1.31 1.49 1.45; O 2.21 0.45 0.97; O -2.19 0.64 -0.95; O 1.38 1.80 -1.54; O 1.06 -0.73 -2.72; Al 2.79 1.34 -0.45; O -2.62 -1.51 0.90; O -1.61 -1.62 -2.22; Al -2.82 -1.12 -0.98; Al -1.10 0.60 2.98; Al 0.53 -2.25 2.31; Al -2.76 1.81 0.41; Al 1.33 0.99 -3.09"}, "cell 2": {"from_its_crystal_eV": 2.37, "charge_correction_in_that_eV": 0.43, "film's_bonds_changed": {"broken": {"Al–O": 10, "Hf–O": 8}, "made": {"Al–O": 11, "Hf–O": 6}}, "neighbours_Å": "O 2.19, O 2.48, O 2.49, O 2.61, O 2.63", "guest's_Bader_charge_e": 1.12, "cell's_moment_μB": 1.0, "guest's_Hirshfeld_moment_μB": 0.35, "highest_filled_level": {"over_the_film's_valence_edge_eV": 0.65, "share_on_the_guest": 0.35}, "lowest_empty_level": {"over_the_film's_valence_edge_eV": 1.32, "share_on_the_guest": 0.36}, "atoms_within_3.6_Å_of_the_guest_xyz": "O 0.98 -1.72 0.94; O 1.40 -1.11 -1.73; O -1.63 -0.53 -1.81; O -2.42 0.72 0.63; O 0.45 2.56 -0.41; O -0.31 1.78 2.05; Al -2.95 0.24 -1.00; Hf -1.49 2.71 0.71; O 1.84 0.24 2.67; Al -2.61 -0.13 2.17; Hf 2.68 -2.12 -0.24; O -1.95 -1.72 2.28; Al 0.45 -2.55 -2.33; O -1.78 2.73 -1.45"}}}, "+3": {"mean_from_its_crystal_eV": {"r²SCAN+rVV10": 3.21, "PBEsol": 3.3}, "mean_from_the_free_atom_eV": {"r²SCAN+rVV10": 0.86, "PBEsol": 0.92, "HSE06": 1.19, "DD-PBE0": 0.9}, "r²SCAN_lowest_sites": {"cell 1": {"charge_correction_in_that_eV": 1.12, "film's_bonds_changed": {"broken": {"Al–O": 7, "Hf–O": 4}, "made": {"Al–O": 3, "Hf–O": 4}}, "neighbours_Å": "O 2.22, O 2.23, O 2.27, O 2.33, O 2.46, O 2.52, O 2.56", "guest's_Bader_charge_e": 1.65, "cell's_moment_μB": 0, "lowest_empty_level": {"over_the_film's_valence_edge_eV": 1.83}}, "cell 2": {"from_its_crystal_eV": 3.45, "charge_correction_in_that_eV": 0.62, "film's_bonds_changed": {"broken": {"Al–O": 11, "Hf–O": 15}, "made": {"Al–O": 8, "Hf–O": 14}}, "guest's_Bader_charge_e": 1.65, "cell's_moment_μB": 0, "lowest_empty_level": {"over_the_film's_valence_edge_eV": 3.27, "share_on_the_guest": 0.29}, "atoms_within_3.6_Å_of_the_guest_xyz": "O 1.83 0.95 -0.17; O -0.15 -1.91 -0.96; O -2.02 -0.58 0.57; O -1.11 1.23 -1.44; O -0.57 1.38 1.67; Al -1.66 0.06 2.27; O -0.47 -1.39 2.48; Al 2.25 0.40 -1.77; Hf -2.10 -2.22 -0.71; O 2.14 -1.35 -1.93; O 2.11 0.33 2.36; Al -1.18 2.88 0.98; O 1.22 1.06 -2.96; Al 3.22 0.76 1.03; Al -0.52 1.73 -3.01; O -2.83 -0.91 -2.02"}}}}, "doubts": ["Some of these results are doubtful; see the notes after them."], "notes_on_the_results": {"doubts": ["At charge 0 in cell 1, the film ends 0.92 eV lower in r²SCAN once the guest is taken out again, and that gain isn't counted.", "At charge +3 in cell 1, the film ends 0.25 eV lower in r²SCAN once the guest is taken out again, and that gain isn't counted."]}, "run_times": ["the guest's starting places, by geometry alone, 2 runs: 10 to 17 s each on 4 vCPUs (AMD EPYC 9755).", "relaxations with a learned potential, and not DFT, 16 runs (113 atoms): 7 to 23 s each on one shared H100.", "relaxations at each charge, in r²SCAN at the searches' cutoff, in our DFT code, 2 runs (113 atoms): 77 to 97 s each on one H100.", "relaxations at each charge, in r²SCAN at the searches' cutoff, in our DFT code, 6 runs (113 atoms): 230 to 944 s each on 4 vCPUs (AMD EPYC 9755).", "single points in r²SCAN, then r²SCAN+rVV10, then PBEsol, with the search for lower states, in our DFT code, 10 runs (112 to 113 atoms): 82 to 463 s each on 8 vCPUs (AMD EPYC, AMD EPYC 9755).", "single points in HSE06, then DD-PBE0, with the search for lower states, in our DFT code, 2 runs (112 atoms): 20 to 22 s each on one H200.", "relaxations of the film with the guest taken out, in r²SCAN at the searches' cutoff, in our DFT code, 6 runs (112 atoms): 175 to 477 s each on 4 vCPUs (AMD EPYC 9755).", "single points in r²SCAN, with the search for lower states, in our DFT code, 6 runs (112 atoms): 154 to 343 s each on 8 vCPUs (AMD EPYC 9755).", "single points in HSE06, then DD-PBE0, with the search for lower states, in our DFT code, 8 runs (113 atoms): 16 to 97 s each on one H100.", "the free atom in r²SCAN, in our DFT code (1 atoms): 1,729 s on 8 vCPUs (Intel Xeon).", "the free atom in r²SCAN+rVV10, in our DFT code (1 atoms): 663 s on 8 vCPUs (AMD EPYC).", "the free atom in PBEsol, in our DFT code (1 atoms): 1,357 s on 8 vCPUs (Intel Xeon).", "the free atom in HSE06, in our DFT code (1 atoms): 475 s on 8 vCPUs (Intel Xeon).", "the free atom in DD-PBE0, in our DFT code (1 atoms): 297 s on 8 vCPUs (AMD EPYC).", "the guest's own crystal, relaxed in r²SCAN, in our DFT code (2 atoms): 27 s on 8 vCPUs (AMD EPYC).", "the guest's own crystal, relaxed in r²SCAN+rVV10, in our DFT code (2 atoms): 35 s on 8 vCPUs (Intel Xeon).", "the guest's own crystal, relaxed in PBEsol, in our DFT code (2 atoms): 21 s on 8 vCPUs (Intel Xeon)."]}